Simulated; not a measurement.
{"formula": "Sr3In2O6", "space_group": "I4/mmm", "property": "Seebeck coefficient against doping and temperature", "of": {"carriers": "electrons"}, "method": {"name": "Boltzmann equation at a constant relaxation time, on HSE06's bands with spin–orbit coupling, as our own script fitted them to its levels and r²SCAN's", "program": "The DFT code and BoltzTraP2 26.3.1", "known_error": "In our only tests with gaps over 1 eV in r²SCAN, on three oxides and TiCoSb, whose gaps reach 2.2 eV, it fell short of all 14 measured coefficients, typically by a third. Our checks add no k-points between the lines that a note describes, so a value can occasionally be off by several times what they show, above all where many bands cross near an edge, as in a supercell."}, "notes": ["Each mass is that of one parabolic band with as many electrons and the same conductivity or Seebeck coefficient.", "The values without an axis are for grains of all orientations side by side.", "While one sign of carrier conducts, the coefficient depends on how the relaxation time changes with energy, and not on its length. The second set of values has scattering in proportion to the density of states, which in doped crystals missed measurements by more, nearly always falling short, and sometimes had the wrong sign.", "The highest power factor is sought among the dopings of 10¹⁷ to 10²¹ per cm³ that give the coefficient the carriers' own sign, and leave the Fermi level within 0.5 eV of the gap.", "Doping only moves the Fermi level in the static crystal's bands, which is crude at 10²¹ per cm³. Phonon drag and polarons are left out, and whether the crystal can be so doped or so heated isn't calculated.", "The remaining notes are on the crystal's structure and ground state.", "The gap of an oxide of Zn, Cd, In or tetravalent Sn in r²SCAN is often half the real one."], "caution": "Some of these results are doubtful; see the notes after them.", "structure": {"cell": {"a": 4.12, "c": 20.378}, "sites": [["Sr", "2a", 0, 0, 0], ["Sr", "4e", 0, 0, 0.1828], ["In", "4e", 0, 0, 0.3997], ["O", "4e", 0, 0, 0.2984], ["O", "8g", 0, 0.5, 0.0806]], "relaxed_in": "r²SCAN", "starting_structure": "a calculated one from the Open Quantum Materials Database"}, "values": {"net_doping_per_cm3": [1e+18, 1e+19, 1e+20, 1e+21], "seebeck_coefficient_microvolt_per_K": {"300 K": [-367, -181, -57, null], "600 K": [-462, -268, -107, null], "900 K": [-518, -322, -145, null]}, "seebeck_coefficient_with_scattering_by_density_of_states_microvolt_per_K": {"300 K": [-318, -137, -24, null], "600 K": [-405, -213, -62, null], "900 K": [-460, -265, -100, null]}, "seebeck_coefficient_by_axis_microvolt_per_K": {"a": {"300 K": [-368, -183, -61, null], "600 K": [-466, -273, -113, null], "900 K": [-525, -329, -152, null]}, "c": {"300 K": [-358, -171, -33, null], "600 K": [-436, -240, -60, null], "900 K": [-473, -276, -83, null]}}, "conductivity_over_relaxation_time_1e18_per_ohm_m_s": {"300 K": [0.079, 0.78, 6.9, null], "600 K": [0.074, 0.73, 6.6, null], "900 K": [0.069, 0.69, 6.4, null]}, "conductivity_over_relaxation_time_by_axis_1e18_per_ohm_m_s": {"a": {"300 K": [0.098, 0.97, 9.0, null], "600 K": [0.094, 0.94, 8.9, null], "900 K": [0.091, 0.9, 8.6, null]}, "c": {"300 K": [0.04, 0.39, 2.6, null], "600 K": [0.034, 0.32, 2.2, null], "900 K": [0.027, 0.26, 1.8, null]}}, "fermi_level_above_the_conduction_band_bottom_eV": {"300 K": [-0.04, 0.03, 0.19, null], "600 K": [-0.15, -0.02, 0.17, null], "900 K": [-0.27, -0.09, 0.15, null]}, "conductivity_mass_in_electron_masses": {"300 K": [0.36, 0.36, 0.41, null], "600 K": [0.38, 0.38, 0.42, null], "900 K": [0.41, 0.41, 0.44, null]}, "seebeck_mass_in_electron_masses": {"300 K": [0.37, 0.38, 0.42, null], "600 K": [0.39, 0.39, 0.42, null], "900 K": [0.4, 0.41, 0.42, null]}, "highest_power_factor_over_relaxation_time_1e10_W_per_m_K2_s": {"300 K": 2.7, "600 K": 7.8, "900 K": 13}, "doping_at_that_power_factor_per_cm3": {"300 K": 2e+19, "600 K": 7e+19, "900 K": 1e+20}, "seebeck_coefficient_at_that_power_factor_microvolt_per_K": {"300 K": -128, "600 K": -131, "900 K": -143}, "gap_of_these_bands_eV": 2.23}, "ground_state": {"method": "r²SCAN", "program": "dft", "energy_above_hull_meV_per_atom": 81, "magnetic_order": "none"}, "notes_on_the_results": {"notes": ["The bands are r²SCAN's, corrected by a fit to HSE06's own levels at 44 k-points. Near the edges the fit misses a point that is left out of it by about 2 meV, on average.", "The bands have a gap of 2.23 eV, against a gap of 1.45 eV in r²SCAN with spin–orbit coupling.", "Within 0.3 eV of their bottom, the conduction bands have minima at Γ (one valley).", "The sums count the calculated bands' states within 1.2 eV of the band edges, with BoltzTraP2's limit on the Fermi function's argument (fd._FD_XMAX) set to 60. For the second set, our script finds the mean squared velocity at each energy in bins of 0.005 meV, on up to eight randomly shifted k-meshes.", "BoltzTraP2 interpolated the bands from 247 k-points that symmetry leaves distinct, and misses further points near the edges by about 1 meV. The crystal's lattice planes lie up to 10.2 Å apart, so each k-point near a band edge was put on a line of 12 across the zone, at right angles to those planes. As a check, the sums were repeated with lines of half as many, and with a Fourier series that is smoother from one line to the next, each time with other random shifts. That changes the given tables of Seebeck coefficients and conductivities by 1% or less, with a coefficient's size taken as at least 86 μV/K and at most 500.", "A null Seebeck coefficient at one doping is where the Fermi level would lie over 0.5 eV beyond the gap, which wasn't calculated."]}, "run_times": {"this_property": ["r²SCAN+SOC single point with band energies, 4 runs (11 atoms, 64 k-points): from 9 s (bands at 51 k-points) to 14 s (bands at 89 k-points) on 16 vCPUs, summing to 43 s.", "r²SCAN+SOC single point with band energies, 2 runs (11 atoms, 64 k-points): 8 s (bands at 6 k-points) and 17 s (bands at 4 k-points) on 4 vCPUs.", "Gaussian-process model of a hybrid's correction to the bands, 3 runs: 2 to 5 s each on 4 vCPUs (Intel Xeon), summing to 9 s.", "HSE06+SOC single point with band energies, 2 runs (11 atoms, 25 k-points, light settings): 44 s (bands at 21 k-points) and 44 s (bands at 17 k-points) on 16 vCPUs (AMD EPYC 9R45).", "r²SCAN+SOC single point with band energies (11 atoms, 64 k-points, bands at 117 k-points): 40 s on 16 vCPUs (Intel Xeon).", "BoltzTraP2, band interpolation and Boltzmann transport, 3 runs (11 atoms, 7 bands): from 11 s (187 irreducible k-points) to 13 s (247 irreducible k-points) on 4 vCPUs (AMD EPYC), summing to 36 s.", "BoltzTraP2, band interpolation and search for valleys (11 atoms, 7 bands, 136 irreducible k-points): 3 s on 4 vCPUs (AMD EPYC).", "Together these used 50 vCPU-minutes."]}}